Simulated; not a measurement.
{"film": "amorphous In–Zn oxide (In:Zn = 1:1)", "defect": "an oxygen vacancy", "method": "Plane-wave PAW DFT in VASP 6.6.1, with the potentials In_d, Ga_d_GW, Zn, O and H, at 450 eV, in a periodic amorphous cell of about 72 metal atoms, made self-consistent at the one k-point (¼, ¼, ¼). Each run begins with a rough one in PBEsol, which in a charged cell gives a BRMIX warning, as it starts from neutral atoms. Every run is a single point at a structure that r²SCAN relaxed in our DFT code, in a cell that a learned potential had quenched. A defect's structure is a minimum from a search about one site. It needn't be the lowest there, nor its charge the stable one. The cell has one defect for about 100 O, and a uniform background cancels any charge. Its O are matched to the perfect film's by the least movement, which also names any vacant site, and a distance from the defect is from the nearest of that site and its H. r²SCAN and LAK are meta-GGAs, and HSE06 is a screened hybrid. A shift is a core electron's binding energy, as XPS sees it, less its element's mean in the perfect cell. An initial-state shift has no hole, and is that of the depth of r²SCAN's 1s level, for the metals too. A shift with the hole comes from the cost in total energy of taking an electron from one atom's O 1s, In 3d, Ga 2p or Zn 2p shell and out of the cell, while the valence electrons relax, without spin, and the atoms and the other core electrons are held. That cost less the 1s level's depth is set against its mean over eight O, or two atoms of that metal, drawn at random from the perfect cell, and the difference is added to the initial-state shift. A defect's cell is aligned with the perfect one on the levels of the half of the atoms that lie furthest from the defect. The atoms described are any hydroxyl's O, the nearest metal to any H on metal and, where electrons are trapped, the nearby metal or pair of metals whose spheres gain most s electrons in r²SCAN. Beside an H, those must also match the metals that hold the electrons in our DFT code. If that leaves no O or no metal, the most changed one is added, which is that within 4 Å whose 1s level the defect moves most, up or down. In, Ga and Zn count as bonded to O within 2.65, 2.35 and 2.5 Å, and to H within 2.45, 2.2 and 2.25, and H to O within 1.3.", "film's_making": "The film is modelled by 7 cubic, periodic and stoichiometric cells of 162 atoms, with no surface and no hydrogen of their own. A learned potential cooled each from a melt, at 10 K/ps from 1,900 to 700 K, at no pressure. 5 more of this film's cells were dropped for beginning to crystallise. r²SCAN relaxed the cells to zero pressure, though a cube keeps a shear stress of about 1 GPa, and aged them: it put a vacancy (neutral, and +2) or a proton at each O, or a hydride beside each metal atom, relaxed, undid that and relaxed again, and kept any form that was over 0.04 eV lower with no O–O or metal–metal bond. A wider search can still find lower ones. A sputtered or ALD film isn't made so, and its structure may differ.", "known_errors": "An initial-state shift can have the wrong sign beside a defect: in our first 450 or so defects, r²SCAN's hole added 0.4 to 1.0 eV at a hydroxyl, and took 0.3 to 1.0 eV from a metal with trapped electrons, 0.2 ± 0.1 from a hydride's metal and 0.1 ± 0.2 from an O beside a vacancy. Beside a charged defect that was alone, with no free carriers, the shifts would be roughly 0.2 eV higher for each positive charge and lower for each negative one, which can be 100% of them, and that isn't added. The few drawn atoms leave the zero of the shifts with a hole unsure by about 0.04 eV, or 8% of a shift of 0.5 eV. In five defects' cells, a cutoff of 600 eV or four k-points moved r²SCAN's shifts by at most 0.01 eV, or 2% of their mean size. Between gases, such shifts were within about 5% of those of PySCF with all electrons, though each metal had only two or three gases. No larger cell was tried, and no second code has repeated a film.", "lab_check": "Against hydroxyls' measured O 1s shifts in eight crystalline hydroxides and oxyhydroxides, r²SCAN's were 14% (0.16 eV) off on average, mostly too small, which passes our bar of 25%. LAK's and HSE06's were 12% off. In amorphous InGaZnO₄, ZnGa₂O₄ and ZnAl₂O₄, seven separations of O 1s from a metal's line, less the same in that metal's own oxide, were 92% (0.23 eV) off in r²SCAN, which misses that bar, though the sources themselves scatter by 0.1 to 0.3 eV. The shifts of metal–metal bonds in GaSe and InSe had the right sign and were 33% too small, but are too few for a test. No shift at a vacancy or a hydride was checked.", "series": "XPS shifts: oxygen vacancies in amorphous In–Zn oxide (In:Zn = 1:1)", "cell": {"name": "cell 7, site 151", "atoms_with_no_defect": "In36 Zn36 O90", "side_Å": 12.81, "film's_density_g/cm³": 6.32}, "charge": "0", "metals_about_the_vacant_site_in_the_perfect_film": "InZn3", "atoms_within_4_Å_of_the_defect_or_described_below,_by_their_numbers_in_this_cell,_xyz_in_Å": "the vacant site: 0.00 0.00 0.00; In 23: 1.02 -0.49 0.91; Zn 46: -1.91 -0.36 0.05; Zn 47: 0.14 -1.84 -1.27; O 84: -1.85 1.14 -1.16; O 76: 2.78 0.49 0.03; Zn 59: 0.17 2.30 1.74; O 143: 1.31 0.81 2.59; O 105: -0.94 -1.88 2.55; O 158: 0.11 -3.31 0.00; Zn 41: 2.77 -0.09 -1.84; O 101: 2.55 -1.97 1.08; O 107: -0.58 -1.62 -2.97; O 150: 2.02 -1.89 -2.10; O 137: -2.76 -2.11 0.06; O 155: -3.07 0.43 1.59; O 104: 0.71 3.07 -1.66; O 142: -1.22 3.32 0.84; In 15: -1.81 -0.13 3.28; In 26: -1.39 3.24 -1.30; O 148: 1.65 3.33 1.07; In 31: -1.58 -3.43 1.23", "about_this_form": ["In r²SCAN this form's highest filled level lies 0.3 to 0.7 eV under the conduction edge. "], "atoms": [{"line": "O 1s of atom 104", "is": "the most changed O within 4 Å", "neighbours_(and_how_many_O_each_metal_has)": "Zn at 1.95 Å (4 O), In at 2.07 Å (5 O), In at 2.13 Å (5 O)", "from_the_defect_Å": 3.56, "in_the_perfect_film": "Zn at 2.03 Å (4 O), In at 2.10 Å (5 O), Zn at 2.10 Å (4 O), In at 2.20 Å (5 O)", "moved_from_there_Å": 0.22, "initial-state_shift_in_r²SCAN_eV": -0.41, "of_which_the_change_from_the_perfect_film_eV": -0.54, "shift_with_the_hole_eV": {"r²SCAN": -0.43, "LAK": -0.42, "HSE06": -0.45}}, {"line": "In 3d of atom 23", "is": "a metal with a share of the trapped electrons", "neighbours": "O at 2.14, 2.15 and 2.20 Å; nearest metal Zn at 2.71 Å", "from_the_defect_Å": 1.45, "in_the_perfect_film": "O at 2.04, 2.05, 2.06, 2.28 and 2.33 Å; nearest metal Zn at 3.05 Å", "moved_from_there_Å": 0.64, "s_electrons_gained_in_r²SCAN": 0.17, "initial-state_shift_in_r²SCAN_eV": 0.32, "of_which_the_change_from_the_perfect_film_eV": 0.37, "shift_with_the_hole_eV": {"r²SCAN": -0.28, "LAK": -0.29, "HSE06": -0.29}}, {"line": "Zn 2p of atom 47", "is": "a metal with a share of the trapped electrons", "neighbours": "O at 1.87, 1.94 and 2.05 Å; nearest metal In at 2.71 Å", "from_the_defect_Å": 2.23, "in_the_perfect_film": "O at 1.88, 1.97, 2.03 and 2.10 Å; nearest metal Zn at 2.89 Å", "moved_from_there_Å": 0.24, "s_electrons_gained_in_r²SCAN": 0.05, "initial-state_shift_in_r²SCAN_eV": 0.66, "of_which_the_change_from_the_perfect_film_eV": 0.61, "shift_with_the_hole_eV": {"r²SCAN": -0.03, "LAK": -0.1, "HSE06": -0.07}}], "other_atoms_within_4_Å": {"columns": "the atom (and its neighbours), its distance from the defect in Å, its initial-state shift in r²SCAN, and the change in that from the perfect film, in eV", "rows": ["Zn 46 (3 O, was 4 O) 1.95 0.74 0.72", "O 84 (InZn2) 2.46 -0.35 0.15", "O 76 (In2Zn2) 2.82 -0.17 0.09", "Zn 59 (4 O) 2.89 0.51 0.36", "O 143 (InZn3, was InZn2) 3.02 0.45 0.49", "O 105 (In2Zn, was In3Zn) 3.30 -0.09 -0.54", "O 158 (InZn2) 3.32 -0.47 -0.11", "Zn 41 (4 O) 3.33 0.06 0.06", "O 101 (In2Zn2) 3.40 0.05 -0.26", "O 107 (InZn2) 3.44 -0.51 -0.04", "O 150 (Zn4) 3.47 -0.05 0.02", "O 137 (In2Zn) 3.48 -0.49 0.15", "O 155 (In2Zn2) 3.49 0.50 0.08", "O 142 (In2Zn2) 3.63 -0.27 -0.05", "In 15 (5 O) 3.75 0.23 -0.15", "In 26 (5 O) 3.76 -0.26 -0.25", "O 148 (InZn3) 3.87 -0.36 -0.06", "In 31 (6 O) 3.97 -0.39 -0.01"]}, "initial-state_shifts_in_r²SCAN_of_the_cell's_89_O": {"mean_change_from_the_perfect_film_of_the_13_within_4_Å_eV": -0.05, "greatest_eV": {"here": 0.62, "at_the_same_sites_in_the_perfect_film": 0.75}, "number_over_+0.8_eV": {"here": 0, "at_the_same_sites_in_the_perfect_film": 0}}, "mean_seconds_for_one_hole_on_16_vCPUs,_with_the_last_two_starting_from_r²SCAN's_orbitals": {"the start in PBEsol": 249, "r²SCAN": 580, "LAK": 655, "HSE06": 2239}, "run_times": ["r²SCAN ground state, with core levels and field gradients, in VASP, 2 runs (161 to 162 atoms): 684 to 746 s each on 16 vCPUs (AMD EPYC).", "single points with a core hole in r²SCAN, then LAK, then HSE06, in VASP, 3 runs (161 atoms): 3,252 to 4,102 s each on 16 vCPUs (AMD EPYC, Intel Xeon).", "LAK ground state, with core levels and field gradients, in VASP (161 atoms): 1,359 s on 16 vCPUs (Intel Xeon).", "HSE06 ground state, with core levels and field gradients, in VASP (161 atoms): 2,757 s on 16 vCPUs (AMD EPYC)."]}